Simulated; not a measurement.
{"material": "amorphous As₄₆Si₂₁Se₃₃", "family": "infrared chalcogenide glasses", "design": {"base": "As", "second": "Si", "second_percent": 21, "third": "Se", "third_percent": 33, "fourth": null, "fourth_percent": 0}, "nominal_atomic_percent": {"As": 46.0, "Se": 33.0, "Si": 21.0}, "method": "One cell of this glass, which learned potentials quenched from the melt and DFT then relaxed. One cell's values scatter about the glass's. The melts were cooled under a load, which was chosen to bring six trial glasses near their measured densities. So fast a quench leaves more disorder than a real glass has, and the composition may really crystallise or unmix. VASP then calculated the cells in r²SCAN+rVV10 at one k-point, without spin. A learned potential proposes how the ions follow a strain or a field, and directions in which it slides are pinned. That can leave one cell's modulus a fifth too high. The moduli are Voigt's averages, an upper bound. Neighbours are counted within 0.4 Å of the sum of their covalent radii but not across four-membered rings, and their means are over the atoms. The mean bond length averages each kind of bond's median. The formation energy is from the elements' crystals and molecules, with no correction. The electrons' responses are plain r²SCAN's. The spectrum is of independent electrons on a finer mesh, with the empty bands raised by HSE06's shift. Tauc's line is fitted where α is 100,000 to 400,000 per cm. The index is at 1550 nm, from that spectrum alone. The index leaves out the defects' absorption, below the Tauc gap or under 0.25 eV in r²SCAN. A nearly gapless cell's index can be a fifth from the others'.", "check_against_measurements": {"summary": "Against measurements on chalcogenide films and glasses, this method's mean error, and its root-mean-square error in a change, were: density 3% low and 4% (32 cases, and 1 with no value); Young's modulus 14% low and 20% (32 cases); index 7% high and 11% (18 cases); dielectric constant κ 4% high and 24% (8 cases, and 2 with no value); Tauc gap 22% low and 29% (27 cases). Over amorphous materials of all sorts, they were 1% high and 2% for 50 bond lengths, and 1% high and 13% for 53 coordination numbers. Between like materials the Tauc gap did no better than predicting no change. There were too few cases to judge dielectric constant κ. No formation energy or thermal conductivity was compared.", "properties": {"density": {"bar": "met", "least_change_taken_as_resolved": "10%"}, "Young's modulus": {"bar": "missed, with an error in a change of 20%, against a bar of 13% and 44% for predicting no change", "least_change_taken_as_resolved": "22%"}, "refractive index": {"bar": "missed, with an error in a change of 11%, against a bar of 3.5% and 22% for predicting no change", "least_change_taken_as_resolved": "13%"}, "mean bond length": {"bar": "missed, with an error in a change of 2.7% among films, against a bar of 2% and 22% for predicting no change", "least_change_taken_as_resolved": "4%"}, "mean coordination number": {"bar": "missed, with an error in a change of 13% (15% among films), against a bar of 10% and 69% for predicting no change", "least_change_taken_as_resolved": "17%"}}, "failed": {"Tauc gap, between like materials": "an error in a change of 29%, against a bar of 9% and 24% for predicting no change"}}, "atoms_in_the_cell": {"As": 46, "Se": 33, "Si": 21}, "density_g_per_cm3": 3.948, "youngs_modulus_gpa": 21.825, "mean_coordination": 2.9, "mean_bond_length_angstrom": 2.394, "formation_energy_ev_per_atom": -0.107, "static_dielectric_constant": 9.692, "refractive_index": 2.85, "tauc_gap_ev": 1.472, "bulk_modulus_gpa": 16.177, "shear_modulus_gpa": 8.558, "electronic_dielectric_constant": 7.673, "hse06_gap_between_levels_at_gamma_ev": 0.799, "failures": [], "structure_from_the_learned_potential": {"cubic_cell_side_angstrom": 14.142, "positions_angstrom": {"As": [[1.835, 10.077, 5.098], [8.394, 10.757, 6.77], [4.765, 8.039, 9.382], [7.252, 12.464, 5.294], [4.754, 9.753, 1.122], [10.61, 12.729, 4.337], [4.054, 12.131, 0.888], [6.865, 4.984, 10.165], [10.468, 6.356, 10.494], [5.344, 7.378, 12.615], [5.746, 13.095, 7.151], [12.425, 6.689, 13.946], [10.502, 4.407, 2.034], [3.782, 0.81, 13.027], [2.849, 9.283, 2.736], [13.326, 7.606, 1.956], [7.775, 7.794, 12.207], [3.926, 1.351, 4.968], [3.547, 1.216, 8.679], [1.847, 8.673, 11.546], [3.246, 12.045, 4.668], [4.265, 9.34, 11.437], [8.151, 7.048, 9.853], [2.2, 11.981, 2.455], [6.371, 10.903, 8.2], [10.068, 6.514, 0.743], [13.152, 10.485, 13.702], [8.088, 3.702, 2.084], [12.792, 9.993, 1.951], [5.631, 13.276, 2.419], [5.266, 9.538, 6.484], [5.437, 13.913, 11.476], [4.016, 3.094, 12.061], [4.677, 5.971, 10.686], [1.064, 3.216, 6.405], [1.445, 9.948, 13.666], [1.408, 1.25, 4.962], [3.739, 3.233, 3.405], [6.18, 2.176, 11.299], [6.551, 3.927, 7.933], [6.567, 9.838, 2.815], [9.364, 0.691, 4.617], [2.658, 3.074, 10.036], [6.205, 0.984, 0.945], [7.455, 0.522, 7.948], [8.416, 1.283, 2.171]], "Se": [[2.608, 6.232, 0.971], [10.916, 13.066, 0.464], [7.438, 11.606, 13.68], [5.757, 6.347, 2.632], [8.464, 5.719, 13.266], [13.842, 11.972, 10.716], [14.048, 4.017, 3.007], [9.374, 6.734, 3.839], [2.666, 11.428, 8.686], [13.464, 5.368, 8.828], [4.458, 4.711, 7.03], [8.493, 13.421, 9.731], [7.51, 3.679, 4.464], [2.682, 1.994, 1.615], [10.149, 4.478, 7.026], [14.116, 13.572, 5.522], [0.062, 3.929, 12.24], [10.3, 10.408, 10.054], [12.104, 8.662, 12.613], [11.419, 1.998, 4.621], [11.024, 7.85, 6.984], [2.621, 7.786, 8.26], [8.855, 1.015, 12.611], [13.534, 0.297, 1.963], [13.638, 9.308, 8.516], [2.274, 6.429, 4.825], [11.693, 12.624, 7.746], [10.365, 9.832, 1.938], [11.365, 2.811, 0.347], [7.228, 6.881, 6.438], [1.497, 0.212, 12.419], [13.261, 1.613, 9.798], [10.588, 3.948, 10.808]], "Si": [[1.062, 10.289, 9.901], [1.749, 4.272, 4.374], [9.988, 1.022, 0.417], [0.895, 2.045, 11.185], [3.529, 6.973, 2.963], [7.038, 13.83, 13.238], [9.82, 12.033, 2.193], [5.81, 1.915, 9.011], [0.74, 1.921, 2.737], [12.471, 0.058, 4.004], [1.365, 8.184, 1.146], [5.471, 11.01, 4.617], [7.251, 5.955, 4.348], [9.621, 11.923, 8.437], [9.472, 6.445, 6.104], [3.375, 2.716, 6.877], [12.354, 11.047, 9.259], [7.44, 11.84, 1.838], [12.825, 3.793, 10.405], [11.305, 5.989, 8.325], [3.013, 9.75, 7.12]]}}, "structure_relaxed_by_dft": {"cubic_cell_side_angstrom": 14.084, "positions_angstrom": {"As": [[1.72, 10.141, 5.03], [8.254, 10.666, 6.74], [4.691, 8.002, 9.278], [7.14, 12.394, 5.275], [4.744, 9.636, 1.019], [10.39, 12.709, 4.352], [4.089, 12.039, 0.749], [6.91, 5.02, 10.158], [10.455, 6.411, 10.432], [5.265, 7.271, 12.568], [5.606, 13.069, 7.084], [12.371, 6.653, 13.86], [10.491, 4.457, 2.087], [3.694, 0.857, 12.999], [2.776, 9.25, 2.683], [13.28, 7.543, 1.932], [7.738, 7.764, 12.252], [4.538, 1.538, 4.967], [3.652, 1.284, 8.605], [1.777, 8.618, 11.438], [3.223, 12.036, 4.56], [4.223, 9.274, 11.383], [8.127, 7.14, 9.868], [2.219, 11.824, 2.328], [6.204, 10.852, 8.144], [10.013, 6.537, 0.714], [13.122, 10.476, 13.663], [8.056, 3.794, 2.106], [12.787, 9.959, 1.987], [5.603, 13.17, 2.358], [5.134, 9.465, 6.414], [5.39, 13.942, 11.453], [3.896, 3.163, 12.011], [4.67, 5.915, 10.566], [1.324, 3.033, 6.346], [1.453, 9.893, 13.553], [1.761, 0.803, 5.284], [3.93, 3.168, 3.248], [6.125, 2.267, 11.354], [6.65, 3.994, 7.905], [6.518, 9.735, 2.746], [9.145, 0.753, 4.551], [2.649, 3.113, 9.897], [6.203, 0.967, 0.937], [7.4, 0.465, 7.965], [8.349, 1.363, 2.133]], "Se": [[2.656, 6.204, 0.937], [10.829, 13.047, 0.475], [7.426, 11.537, 13.537], [5.685, 6.427, 2.718], [8.507, 5.635, 13.146], [13.679, 11.944, 10.71], [0.077, 3.659, 3.011], [9.271, 6.861, 3.777], [2.587, 11.465, 8.615], [13.458, 5.41, 8.796], [4.513, 4.835, 7.181], [8.201, 13.175, 9.782], [7.521, 3.766, 4.488], [2.776, 1.599, 1.768], [10.18, 4.549, 6.944], [13.691, 13.62, 5.805], [0.047, 3.82, 12.154], [10.162, 10.256, 10.047], [12.051, 8.658, 12.557], [11.175, 2.032, 4.507], [11.092, 7.903, 6.882], [2.497, 7.81, 8.226], [8.879, 1.019, 12.508], [13.485, 0.117, 2.154], [13.538, 9.336, 8.467], [2.196, 6.312, 4.8], [11.441, 12.597, 7.793], [10.371, 9.817, 1.947], [11.359, 2.857, 0.394], [7.27, 6.957, 6.501], [1.538, 0.144, 12.208], [13.188, 1.619, 9.618], [10.528, 3.977, 10.67]], "Si": [[1.011, 10.312, 9.85], [1.911, 4.071, 4.32], [9.955, 1.092, 0.411], [0.907, 2.0, 11.004], [3.431, 6.932, 3.004], [7.056, 13.782, 13.157], [9.742, 12.01, 2.202], [5.862, 2.002, 9.022], [0.936, 1.512, 3.092], [12.317, 0.04, 4.135], [1.364, 8.121, 1.079], [5.394, 10.915, 4.546], [7.191, 6.035, 4.416], [9.431, 11.782, 8.472], [9.499, 6.525, 6.037], [3.638, 2.75, 6.729], [12.189, 11.013, 9.254], [7.395, 11.728, 1.757], [12.772, 3.779, 10.289], [11.319, 6.053, 8.254], [2.894, 9.771, 7.05]]}}, "run_times": ["melt and quench on a learned NEP in LAMMPS, and an anneal on PET-MAD-S 1.6, 6 runs (100 atoms): 1,074 to 1,127 s each on 4 vCPUs (AMD EPYC).", "r²SCAN+rVV10 relaxation in VASP, 6 runs (100 atoms): 412 to 1,385 s each on 16 vCPUs (AMD EPYC, Intel Xeon).", "r²SCAN response to a field in VASP, 3 runs (100 atoms): 1,486 to 1,634 s each on 16 vCPUs (AMD EPYC).", "r²SCAN+rVV10 force constants in VASP, 3 runs (100 atoms): 482 to 1,455 s each on 16 vCPUs (AMD EPYC, Intel Xeon).", "r²SCAN+rVV10 elastic constants in VASP, 6 runs (100 atoms): 608 to 1,272 s each on 16 vCPUs (AMD EPYC, Intel Xeon).", "HSE06 levels in VASP, 4 runs (100 atoms): 117 to 219 s each on 16 vCPUs (AMD EPYC, Intel Xeon).", "r²SCAN optical spectrum in VASP, 4 runs (100 atoms): 376 to 679 s each on 16 vCPUs (AMD EPYC, Intel Xeon).", "r²SCAN response to a field in VASP, with no result: 5,799 s on 16 vCPUs (AMD EPYC)."]}